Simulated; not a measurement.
{"formula": "LaAlSi2", "space_group": "P-3m1", "property": "vacancy", "of": {"defect": "Si vacancy", "site": ["Si", "2d", "1/3", "2/3", 0.0052], "charge": 0}, "method": {"name": "r²SCAN supercell, relaxed in a fixed cell", "program": "dft", "known_error": "In 25 pure metals the vacancy's energy was 0.3 eV from the measured one on average and up to 1.1 eV off; no alloy or metallic compound was checked, and of magnetic compounds only two oxides, whose O vacancies were 0.3 and 0.9 eV too high."}, "notes": ["It is in a supercell of 56 atoms that repeats every 11.0 Å.", "Its cell was run without spin, so no moment was looked for.", "In the compound the chemical potential of Si is at most its element's, and wherever it is lower, the vacancy costs less by as much.", "An element's sites are numbered in the order in which the structure lists them."], "values": {"formation_energy_with_its_atom_put_in_its_element_eV": 0.57, "the_same_with_no_atom_moved_eV": 0.63, "element_as": "Si (space group Fd-3m)", "change_of_net_moment_muB": null}, "structure": {"cell": {"a": 4.173, "c": 11.535}, "sites": [["La", "2c", 0, 0, 0.1833], ["Al", "2d", "1/3", "2/3", 0.4196], ["Si", "2d", "1/3", "2/3", 0.0052], ["Si", "2d", "1/3", "2/3", 0.641]], "relaxed_in": "r²SCAN", "starting_structure": "a measured one from the Crystallography Open Database"}, "ground_state": {"method": "r²SCAN", "program": "dft", "energy_above_hull_meV_per_atom": 0, "magnetic_order": "none"}, "notes_on_the_results": {"notes": ["Of the sites that DFT relaxed, the cheapest is Si1.", "Relaxing moves the nearest atoms: 3 Si by 0.04 Å inwards.", "A learned potential (PET-OMat) gave DFT its first guesses, and found no other low minimum by pushing the atoms around this vacancy. Also relaxed: Si2, 1.59 eV higher (its largest move is Al's 0.17 Å). That comparison is only on the relaxation's coarser k-points."]}, "run_times": {"this_property": ["The learned potential PET-OMat, relaxations of a supercell with a vacancy (55 atoms, 2 defect positions): 24 s on 16 vCPUs (Intel Xeon).", "r²SCAN relaxation in a fixed cell, 3 runs (18 k-points): from 42 s (56 atoms, 4 steps) to 49 s (55 atoms, 6 steps) on 16 vCPUs (AMD EPYC), summing to 2.3 min.", "r²SCAN single point, 4 runs: from 24 s (55 atoms, 18 k-points) to 3.4 min (55 atoms, 140 k-points) on 16 vCPUs, summing to 4.7 min.", "r²SCAN single point (8 atoms, 126 k-points): 15 s on 4 vCPUs (AMD EPYC).", "Together these used 2.0 vCPU-hours.", "Its runs, timed or not, include those on the perfect crystal, but not any shared ones behind its element's energy."]}}